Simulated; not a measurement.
{"formula": "Ba2CuSb3", "space_group": "Fmmm", "property": "relaxed structure and formation energy", "method": {"name": "r²SCAN+rVV10", "program": "dft"}, "notes": ["A learned potential took the relaxation's first steps, and DFT finished it. No distortion of lower symmetry was looked for, except any that an order of spins or orbitals brings, so the crystal may be unstable against one.", "The values with spin–orbit coupling rest on a further run, with no atom moved. All the others leave it out.", "The hull is built from a list of measured and predicted phases of these elements, in the same method. Most of those were relaxed by a learned potential and then loosely by DFT, which in a few left the potential's cell as it was.", "In our tests the cohesive energies of 22 transition metals missed by 0.4 eV per atom on average, and a compound carries its elements' errors in proportion.", "The states at the Fermi level are averaged over about 0.1 eV.", "A label such as Ba1 counts that element's sites, in the structure's order.", "The formation energy is relative to bcc Ba, fcc Cu and rhombohedral Sb.", "Our list of phases has no other structure of this formula, so none was compared."], "structure": {"cell": {"a": 9.7, "b": 10.147, "c": 15.935}, "sites": [["Ba", "8f", 0.25, 0.25, 0.25], ["Ba", "8g", 0.2322, 0, 0], ["Cu", "8i", 0, 0, 0.3267], ["Sb", "8i", 0, 0, 0.1698], ["Sb", "16m", 0, 0.2098, 0.41]], "relaxed_in": "r²SCAN+rVV10", "before_relaxation": {"source": "a calculated one from the Alexandria database", "space_group": "Fmmm", "cell": {"a": 9.818, "b": 10.237, "c": 16.163}, "sites": [["Ba", "8f", 0.25, 0.25, 0.25], ["Ba", "8g", 0.2335, 0, 0], ["Cu", "8i", 0, 0, 0.3262], ["Sb", "8i", 0, 0, 0.1691], ["Sb", "16m", 0, 0.2109, 0.4096]]}}, "values": {"formation_energy_eV_per_atom": -0.821, "energy_above_hull_meV_per_atom": 60, "cohesive_energy_eV_per_atom": 3.65, "band_gap_eV": 0.0, "states_at_fermi_level_per_eV_per_atom": 0.3, "unenhanced_sommerfeld_coefficient_mJ_per_K2_per_mol_of_atoms": 0.72, "density_g_per_cm3": 5.96, "volume_Å3_per_atom": 32.67, "magnetic_order": "none", "formation_energy_with_spin_orbit_eV_per_atom": -0.823, "band_gap_with_spin_orbit_eV": 0.0, "states_at_fermi_level_with_spin_orbit_per_eV_per_atom": 0.31, "dimensions_of_bonding": 3, "is_polar": false, "nearest_neighbours_Å": {"Cu–Sb": 2.5, "Ba–Sb": 3.52}, "neighbours": {"Ba1": "8 Sb (4 at 3.54 and 4 at 3.73 Å) and 4 Cu at 3.72 Å", "Ba2": "10 Sb (2 at 3.52, 4 at 3.65 and 4 at 3.98 Å) and 2 Cu at 3.79 Å", "Cu": "3 Sb (1 at 2.50 and 2 at 2.51 Å) and 6 Ba (4 at 3.72 and 2 at 3.79 Å)", "Sb1": "1 Cu at 2.50 Å, 2 Sb at 3.21 Å and 6 Ba (2 at 3.52 and 4 at 3.73 Å)", "Sb2": "1 Cu at 2.51 Å, 2 Sb at 2.87 and 3.21 Å and 6 Ba (2 at 3.54, 2 at 3.65 and 2 at 3.98 Å)"}, "lowest_mixture_of_other_formulas": [{"formula": "Ba2Sb3", "space_group": "P2_1/c", "share_of_atoms": 0.556, "formation_energy_eV_per_atom": -1.057, "structure_is_from": "the Materials Project"}, {"formula": "BaCu2Sb2", "space_group": "P4/nmm", "share_of_atoms": 0.278, "formation_energy_eV_per_atom": -0.557, "structure_is_from": "the Materials Project"}, {"formula": "BaCuSb", "space_group": "P6_3/mmc", "share_of_atoms": 0.167, "formation_energy_eV_per_atom": -0.837, "structure_is_from": "the Materials Project"}], "energy_above_that_mixture_meV_per_atom": 60}, "notes_on_the_results": {"notes": ["No moments survive from a start with parallel spins."], "on_the_method": {"known_error": "On compounds with a large volume per atom in our tests, it missed measured formation enthalpies by 0.06 eV per atom and volumes by 1.7% on average. Its competing phases and elements may have used any of our builds. Put on one zero, their energies agreed within 0.13 meV per atom in nine of ten, but about one magnetic run in fifty ended in another state."}}, "run_times": {"relaxation_and_ground_state": ["The learned potential PET-MAD, first guess at the structure, which DFT may not use (12 atoms): 17 s on 4 vCPUs (Intel Xeon).", "r²SCAN+rVV10 single point, 2 runs (12 atoms): 15 s (75 k-points, light settings) and 23 s (32 k-points, spin-polarised) on 4 vCPUs (AMD EPYC).", "r²SCAN+rVV10 single point, 2 runs (12 atoms): 7 s (75 k-points, spin-polarised, light settings) and 12 s (245 k-points) on 16 vCPUs (AMD EPYC).", "r²SCAN+rVV10 relaxation (12 atoms, 96 k-points, 7 steps): 20 s on 16 vCPUs (Intel Xeon).", "r²SCAN+rVV10 single point with band energies (12 atoms, 128 k-points, bands at 110 k-points): 36 s on 16 vCPUs (Intel Xeon).", "r²SCAN+rVV10 single point with density of states (12 atoms, 45 k-points, 360-point k-mesh for the density of states): 13 s on 16 vCPUs (AMD EPYC).", "r²SCAN+rVV10+SOC single point with density of states (12 atoms, 45 k-points, 360-point k-mesh for the density of states): 34 s on 16 vCPUs (AMD EPYC).", "Together these used 36 vCPU-minutes."]}}